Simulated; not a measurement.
{"material": "amorphous SiO₂/largely crystalline HfO₂ with an oxide layer of 50% Eu and 50% Lu, at 10.9×10¹⁴ cations/cm²", "family": "thinner and thicker dipole layers between amorphous silica and largely crystalline hafnia", "design": {"dopant": "Eu", "codopant": "Lu", "share": 50, "cations": 12}, "added_cations_1e14_per_cm2": {"Eu": 5.44, "Lu": 5.44}, "method": "Learned potentials made this structure. NEP89 quenched the two films, and PET-MAD relaxed them, and then, with every mass set to 25 u, melted the middle of the stack at 5000 K, held it at 3200 K for 4.5 ps, cooled it to 1400 K in 9 ps and then to 100 K, and relaxed it. r²SCAN in VASP at 420 eV (PAW, Γ point, dipole correction) then relaxed it for up to 12 steps, towards 0.12 eV/Å. Atoms tagged 0 stayed where the potentials put them, and those tagged 2 moved as one body. A threshold shift is the vacuum step of a blank, which is the same stack with a layer of HfO₂, less this stack's. The learned potential is poor for open 4f shells, so it melted Y in place of Eu, and only the DFT relaxation tells the two apart. There Eu is trivalent, with its 4f electrons held in the core, so their levels are left out of the gap. Our DFT code has no PAW file of Eu, Gd or Yb with 4f in the core, so VASP calculated these cells. The undoped ones are our DFT code's. The blank's layer has as many cations as this one. What HSE06 adds to the blank is taken from a blank with eight. No cell was tested for whether bonds still join the silica to the hafnia.", "check_against_measurements": "At this dose the method failed its check. With La, Al and Y, mean shifts from the blank were 0.37 V off, where predicting no shift gives 0.29, though the three came out in the measured order. From the stack with no layer, which wasn't the check's zero, they were 0.20 V off. The measured values were interpolated or scaled from other doses, and the other elements and quantities are unchecked at this one. No measured shift was compared for Eu. No measured shift was compared for Lu.", "limits": "There is no silicon channel, gate metal or fixed charge, and the layer was put at the interface by hand. The potentials have no explicit long-range electrostatics. PET-MAD's energies favour large dipoles more than r²SCAN's do, so it probably exaggerates differences between layers. The slab's free faces can set its gap. The melt's height is fixed by an assumed volume for each oxide, which the added thickness mostly repeats.", "note": "This is one small glass. Its step scatters from glass to glass by 0.6 to 1.2 V, depending on the layer, so only the mean of many is a prediction. A state's shares are of its weight inside VASP's PAW spheres, and another division would give other shares.", "zero_of_the_shifts": "The blank only adds HfO₂ to HfO₂, which should shift nothing, yet its vacuum step lies 0.41 ± 0.05 V from that of the stack with no layer, for an unknown cause. So the zero of these shifts is unsure by about that much, and those from the blank were mostly more negative than the measured ones.", "threshold_shift_of_all_cells_V": {"mean": -0.545, "standard_error": 0.083, "cells": 128, "mean_from_the_stack_with_no_layer": -0.135}, "r2SCAN": {"vacuum_step_hafnia_less_silica_eV": -1.22, "slab_gap_eV": 2.824, "highest_filled_state_shares": {"Si": 0.0, "O": 0.86, "Hf": 0.0, "Lu": 0.1, "Eu": 0.04}, "lowest_empty_state_shares": {"Si": 0.0, "O": 0.19, "Hf": 0.81, "Lu": 0.0, "Eu": 0.0}, "threshold_shift_V": 0.515, "largest_force_left_eV_per_angstrom": 0.21, "dopants": {"Eu": {"effective_coordination_number": 5.33, "oxygen_bond_angstrom": 2.329, "share_of_its_oxygens_on_Si": 0.48, "share_of_its_oxygens_on_Hf": 0.48}, "Lu": {"effective_coordination_number": 4.72, "oxygen_bond_angstrom": 2.171, "share_of_its_oxygens_on_Si": 0.4, "share_of_its_oxygens_on_Hf": 0.48}}, "Si_O_Si_bridges": 38, "oxygens_on_one_Si": 19, "O_O_bonds": 0}, "structure_from_the_learned_potentials": {"cell_angstrom": [10.5, 10.5, 30.0], "elements": "Si Si O O Si O Si O O O O O Si O O O Si O O O O Si O O Si O O O O O Si O O O O O O Si O O Si O O O Si O O O O O O Si O Si O O O Si O Si Si O Si Si Si Si Si O Si O Si O O O O Hf O Hf O O Hf O O Hf Hf Hf O Hf Hf O Hf O O O O O O O O Hf Hf O O O Hf Hf O Hf O O O O O Hf O O Hf Hf O O O Hf O O O O O Hf O O O Hf Hf O O O O Hf Hf Hf O O O O O Lu Lu Eu O O O O O Lu O O Eu O O O O Eu O O O O O Lu O Lu Lu Eu Eu Eu", "tags": "111011001010100101001111001110011000111011100111001000000111101000000110222122221111121121111222212122212212221121122211112111211122212211212121111111111111111111111111111111", "positions_angstrom": [[1.181, 9.194, 12.203], [9.68, 7.294, 11.223], [9.267, 7.9, 9.72], [8.092, 8.083, 7.498], [0.099, 2.476, 8.82], [0.611, 9.963, 13.539], [3.524, 4.917, 7.524], [3.116, 3.634, 6.58], [0.464, 9.918, 10.942], [4.098, 6.416, 5.032], [4.714, 2.939, 11.163], [0.769, 2.7, 5.603], [9.653, 0.4, 10.827], [2.774, 8.664, 6.002], [2.64, 6.227, 7.165], [7.25, 1.782, 9.668], [5.498, 5.743, 5.664], [9.81, 1.413, 12.107], [1.29, 6.825, 5.076], [4.812, 10.078, 5.596], [5.252, 10.296, 10.137], [4.766, 3.417, 9.64], [8.353, 7.528, 12.093], [10.398, 4.262, 15.681], [6.309, 0.128, 5.79], [5.06, 5.32, 7.171], [3.514, 4.278, 15.267], [4.558, 6.461, 14.298], [3.523, 4.332, 9.067], [6.863, 2.955, 7.234], [2.055, 2.389, 6.559], [4.867, 1.98, 8.668], [0.5, 7.717, 12.112], [10.346, 6.828, 7.417], [1.585, 2.335, 8.117], [8.13, 5.674, 8.512], [0.276, 3.418, 10.191], [4.016, 3.322, 16.43], [5.456, 8.45, 12.378], [6.619, 6.899, 5.608], [9.777, 4.344, 11.207], [9.93, 1.12, 9.383], [6.549, 6.487, 10.405], [3.594, 10.123, 8.031], [2.75, 7.057, 5.771], [8.183, 4.253, 10.812], [6.1, 4.193, 9.317], [9.401, 7.693, 14.906], [6.418, 1.572, 5.031], [9.166, 7.465, 5.176], [10.088, 4.193, 12.758], [3.431, 10.082, 6.425], [10.021, 4.987, 5.666], [7.791, 7.989, 5.891], [2.642, 0.963, 6.061], [6.151, 4.342, 5.057], [6.517, 0.387, 7.375], [4.258, 9.423, 12.91], [8.176, 10.265, 11.057], [4.012, 0.51, 9.375], [0.257, 1.132, 13.457], [9.66, 3.036, 7.586], [7.244, 5.19, 9.814], [9.029, 7.041, 8.338], [10.364, 6.546, 5.806], [6.956, 3.012, 5.6], [6.589, 1.735, 8.261], [8.534, 3.008, 5.204], [9.867, 3.431, 6.011], [6.937, 1.64, 14.022], [3.303, 5.408, 14.098], [7.341, 9.453, 5.338], [5.966, 7.373, 24.963], [8.358, 9.122, 22.956], [3.158, 0.372, 24.91], [5.645, 0.453, 14.992], [5.637, 2.123, 23.152], [9.775, 0.369, 23.441], [5.965, 0.374, 24.963], [3.108, 9.124, 22.953], [6.365, 5.626, 21.111], [4.766, 2.234, 19.562], [0.334, 0.794, 17.37], [0.746, 2.106, 20.893], [6.297, 2.267, 20.888], [7.109, 9.122, 24.54], [0.22, 7.357, 21.194], [5.307, 0.429, 18.67], [4.524, 7.373, 23.436], [4.465, 7.569, 17.365], [1.145, 9.307, 20.982], [0.198, 9.241, 19.24], [8.74, 9.157, 17.43], [5.637, 5.622, 23.151], [3.108, 2.124, 22.954], [0.716, 0.37, 24.966], [3.108, 5.626, 22.954], [7.59, 6.467, 17.846], [8.406, 3.874, 24.915], [3.787, 4.04, 19.342], [1.861, 5.62, 24.541], [5.965, 3.874, 24.965], [0.386, 9.122, 23.153], [3.614, 0.172, 17.783], [7.11, 5.622, 24.541], [1.861, 2.121, 24.541], [5.652, 0.328, 21.305], [7.11, 2.122, 24.541], [0.716, 3.871, 24.969], [3.156, 3.873, 24.909], [10.443, 5.475, 19.021], [2.011, 6.343, 14.616], [8.358, 2.124, 22.957], [4.125, 7.422, 19.319], [8.253, 9.437, 20.112], [3.158, 7.373, 24.912], [9.773, 7.37, 23.441], [4.524, 3.874, 23.437], [1.505, 8.861, 16.555], [4.986, 3.929, 21.376], [7.168, 1.369, 19.357], [0.957, 5.434, 20.682], [0.386, 5.621, 23.154], [2.818, 3.377, 17.616], [7.962, 5.252, 14.378], [5.067, 7.38, 21.319], [0.385, 2.121, 23.156], [1.758, 10.156, 18.11], [2.085, 3.582, 20.325], [2.898, 1.202, 10.255], [0.717, 7.371, 24.966], [1.862, 9.12, 24.54], [9.773, 3.87, 23.442], [4.539, 1.929, 15.814], [8.407, 7.373, 24.916], [8.407, 0.371, 24.914], [5.702, 8.978, 19.252], [6.694, 8.974, 21.092], [4.525, 0.374, 23.438], [7.042, 4.584, 18.102], [5.636, 9.124, 23.15], [1.911, 0.59, 20.156], [8.358, 5.625, 22.956], [2.784, 5.891, 19.68], [6.274, 0.129, 16.983], [3.225, 7.83, 15.661], [2.504, 2.892, 11.712], [9.21, 7.534, 19.167], [7.627, 7.086, 20.754], [1.658, 1.845, 13.234], [4.003, 9.435, 14.538], [10.239, 0.331, 21.435], [5.231, 3.978, 17.377], [9.08, 0.412, 18.804], [8.326, 3.436, 17.171], [5.328, 5.604, 19.371], [0.207, 3.54, 17.63], [10.086, 2.266, 19.374], [2.976, 4.665, 12.717], [2.663, 8.666, 19.747], [6.596, 8.934, 15.048], [8.543, 3.241, 14.899], [7.29, 4.072, 20.105], [10.17, 5.838, 10.716], [2.799, 9.144, 12.186], [10.296, 3.939, 21.443], [9.849, 1.278, 14.766], [10.071, 9.491, 15.703], [4.896, 0.435, 12.876], [6.738, 8.432, 17.071], [10.298, 5.881, 14.348], [6.746, 8.592, 10.625], [6.951, 7.099, 13.833], [6.477, 1.418, 11.716]]}, "structure_after_r2SCAN": {"cell_angstrom": [10.5, 10.5, 30.0], "elements": "Si Si O O Si O Si O O O O O Si O O O Si O O O O Si O O Si O O O O O Si O O O O O O Si O O Si O O O Si O O O O O O Si O Si O O O Si O Si Si O Si Si Si Si Si O Si O Si O O O O Hf O Hf O O Hf O O Hf Hf Hf O Hf Hf O Hf O O O O O O O O Hf Hf O O O Hf Hf O Hf O O O O O Hf O O Hf Hf O O O Hf O O O O O Hf O O O Hf Hf O O O O Hf Hf Hf O O O O O Lu Lu Eu O O O O O Lu O O Eu O O O O Eu O O O O O Lu O Lu Lu Eu Eu Eu", "tags": "111011001010100101001111001110011000111011100111001000000111101000000110222122221111121121111222212122212212221121122211112111211122212211212121111111111111111111111111111111", "positions_angstrom": [[1.271, 9.087, 12.057], [9.754, 7.256, 11.19], [9.32, 7.881, 9.696], [8.092, 8.083, 7.498], [0.103, 2.44, 8.789], [0.746, 9.862, 13.402], [3.524, 4.917, 7.524], [3.116, 3.634, 6.58], [0.494, 9.774, 10.81], [4.098, 6.416, 5.032], [4.712, 2.919, 11.144], [0.769, 2.7, 5.603], [9.733, 0.319, 10.74], [2.774, 8.664, 6.002], [2.64, 6.227, 7.165], [7.342, 1.777, 9.61], [5.498, 5.743, 5.664], [9.987, 1.329, 12.003], [1.29, 6.825, 5.076], [4.812, 10.078, 5.596], [5.305, 10.312, 10.058], [4.772, 3.433, 9.64], [8.482, 7.593, 12.079], [10.495, 4.152, 15.52], [6.309, 0.128, 5.79], [5.06, 5.32, 7.171], [3.724, 4.085, 14.909], [4.565, 6.378, 14.028], [3.528, 4.342, 9.066], [6.863, 2.955, 7.234], [2.055, 2.389, 6.559], [4.88, 1.992, 8.663], [0.64, 7.588, 12.01], [10.346, 6.828, 7.417], [1.585, 2.335, 8.117], [8.13, 5.674, 8.512], [0.312, 3.364, 10.149], [4.148, 3.187, 16.151], [5.474, 8.392, 12.154], [6.619, 6.899, 5.608], [9.82, 4.26, 11.168], [9.993, 1.045, 9.301], [6.684, 6.351, 10.629], [3.594, 10.123, 8.031], [2.75, 7.057, 5.771], [8.236, 4.094, 10.768], [6.111, 4.198, 9.32], [9.645, 7.591, 14.862], [6.418, 1.572, 5.031], [9.166, 7.465, 5.176], [10.184, 4.075, 12.695], [3.431, 10.082, 6.425], [10.021, 4.987, 5.666], [7.791, 7.989, 5.891], [2.642, 0.963, 6.061], [6.151, 4.342, 5.057], [6.517, 0.387, 7.375], [4.306, 9.353, 12.742], [8.246, 10.239, 10.986], [4.038, 0.514, 9.351], [0.396, 1.024, 13.37], [9.66, 3.036, 7.586], [7.311, 5.116, 9.845], [9.029, 7.041, 8.338], [10.364, 6.546, 5.806], [6.956, 3.012, 5.6], [6.589, 1.735, 8.261], [8.534, 3.008, 5.204], [9.867, 3.431, 6.011], [7.044, 1.461, 13.925], [3.334, 5.297, 13.874], [7.341, 9.453, 5.338], [6.086, 7.234, 24.683], [8.478, 8.983, 22.676], [3.278, 0.233, 24.631], [5.73, 0.272, 14.836], [5.757, 1.984, 22.872], [9.895, 0.23, 23.161], [6.085, 0.234, 24.684], [3.229, 8.985, 22.674], [6.431, 5.494, 20.838], [4.906, 2.136, 19.264], [0.484, 0.681, 17.188], [0.859, 1.969, 20.653], [6.39, 2.146, 20.62], [7.23, 8.983, 24.261], [0.326, 7.214, 20.959], [5.424, 0.282, 18.47], [4.644, 7.234, 23.157], [4.55, 7.434, 17.122], [1.251, 9.173, 20.744], [0.305, 9.141, 19.017], [8.83, 9.07, 17.213], [5.757, 5.483, 22.871], [3.228, 1.985, 22.674], [0.836, 0.23, 24.687], [3.228, 5.487, 22.674], [7.673, 6.34, 17.595], [8.526, 3.734, 24.635], [3.89, 3.912, 19.055], [1.981, 5.481, 24.262], [6.085, 3.735, 24.685], [0.506, 8.982, 22.874], [3.737, 0.031, 17.603], [7.231, 5.483, 24.262], [1.981, 1.981, 24.262], [5.705, 0.192, 21.018], [7.23, 1.982, 24.262], [0.836, 3.732, 24.69], [3.276, 3.733, 24.63], [10.602, 5.35, 18.795], [2.074, 6.166, 14.53], [8.478, 1.985, 22.677], [4.224, 7.289, 19.066], [8.338, 9.324, 19.887], [3.278, 7.234, 24.633], [9.894, 7.231, 23.162], [4.645, 3.734, 23.157], [1.628, 8.723, 16.41], [5.067, 3.802, 21.115], [7.283, 1.22, 19.151], [1.096, 5.297, 20.438], [0.506, 5.481, 22.875], [2.94, 3.277, 17.311], [8.06, 5.173, 14.177], [5.136, 7.229, 21.063], [0.505, 1.982, 22.877], [1.888, 10.022, 17.913], [2.164, 3.419, 19.962], [2.891, 1.175, 10.211], [0.838, 7.231, 24.686], [1.982, 8.98, 24.261], [9.894, 3.731, 23.162], [4.628, 1.751, 15.625], [8.527, 7.234, 24.636], [8.527, 0.232, 24.634], [5.805, 8.81, 19.008], [6.789, 8.825, 20.831], [4.645, 0.235, 23.159], [7.127, 4.467, 17.856], [5.756, 8.984, 22.871], [2.039, 0.438, 19.962], [8.478, 5.486, 22.677], [2.914, 5.744, 19.466], [6.372, -0.041, 16.792], [3.277, 7.701, 15.471], [2.497, 2.817, 11.633], [9.334, 7.38, 18.902], [7.687, 6.958, 20.515], [1.781, 1.781, 13.21], [4.056, 9.297, 14.364], [10.348, 0.195, 21.179], [5.342, 3.873, 17.092], [9.19, 0.273, 18.605], [8.392, 3.306, 16.98], [5.425, 5.475, 19.089], [0.45, 3.331, 17.426], [10.159, 2.101, 19.186], [2.926, 4.662, 12.463], [2.753, 8.508, 19.506], [6.647, 8.774, 14.838], [8.619, 3.117, 14.732], [7.359, 3.943, 19.86], [10.122, 5.771, 10.668], [2.878, 9.08, 11.978], [10.45, 3.801, 21.194], [9.96, 1.129, 14.655], [10.23, 9.383, 15.559], [4.942, 0.36, 12.767], [6.867, 8.31, 16.839], [10.379, 5.786, 14.253], [6.834, 8.572, 10.437], [6.839, 6.894, 13.552], [6.54, 1.427, 11.673]]}, "run_times": ["melt and quench of 2 cells with the learned potential PET-MAD, 64 runs (174 atoms): 2,977 to 5,186 s each on 4 vCPUs (AMD EPYC, Intel Xeon).", "r²SCAN relaxation in VASP, 128 runs (174 atoms): 2,202 to 7,858 s each on 16 vCPUs (AMD EPYC, Intel Xeon).", "HSE06 single point in VASP, 4 runs (174 atoms): 1,638 to 2,605 s each on 16 vCPUs (AMD EPYC, Intel Xeon)."]}